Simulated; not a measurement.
{"series": "The resistance of grain boundaries in Rh (fcc): symmetric tilt about [001]", "what_changes": "the tilt angle, which is 0° on (100). A member keeps its usual name, which may be another description of the same boundary.", "about": "These values are gathered from the members' own records, and the series may have further members that aren't given here. A pair of members is compared in the methods that have both. The methods disagree on it if two put it in opposite orders, each by more than any stated margin, and it's otherwise too close to tell if one is within that margin. Signs are counted likewise. A percentage is null where the mean size is within the margin. Agreement between methods doesn't show that they're right.", "quantities": [{"quantity": "the specific resistance at 300 K, in fΩ m²", "methods_and_checks": ["Landauer transmission from plane-wave DFT, in r²SCAN, PBEsol and LAK (the meta-GGA of Lebeda, Aschebrock and Kümmel), across one flat, ordered boundary that r²SCAN relaxed from potentials' proposals. The resistance leaves out the perfect crystals' ballistic one. This method missed its lab check. As a share of what measured polycrystals show for each boundary crossed, which is itself uncertain by up to twofold, the median resistance of clean coincidence boundaries was about 90% in Al, 20% in Cu and 20% in Ni. Against less certain measurements it was about 50% in Au and 80% in Mo. Aluminium's coherent twin resisted 9 times as much as in its one measurement, in each of two programs. Earlier studies by this method missed too, as real boundaries in bulk metals resisted more than the calculated ones."], "members": [{"member": "Σ41 (910)[001] symmetric tilt boundary, at 12.7°", "r²SCAN": 0.201, "PBEsol": 0.206, "LAK": 0.196}, {"member": "Σ65 (810)[001] symmetric tilt boundary, at 14.2°", "r²SCAN": 0.231, "PBEsol": 0.237, "LAK": 0.224}, {"member": "Σ25 (710)[001] symmetric tilt boundary, at 16.3°", "r²SCAN": 0.262, "PBEsol": 0.269, "LAK": 0.254}, {"member": "Σ37 (610)[001] symmetric tilt boundary, at 18.9°", "r²SCAN": 0.295, "PBEsol": 0.302, "LAK": 0.285}, {"member": "Σ13 (510)[001] symmetric tilt boundary, at 22.6°", "r²SCAN": 0.334, "PBEsol": 0.344, "LAK": 0.324}, {"member": "Σ85 (920)[001] symmetric tilt boundary, at 25.1°", "note": "In the transmission's longer slab r²SCAN leaves a force of 0.12 eV/Å on a relaxed atom.", "r²SCAN": 0.369, "PBEsol": 0.378, "LAK": 0.357}, {"member": "Σ17 (410)[001] symmetric tilt boundary, at 28.1°", "note": "In the transmission's longer slab r²SCAN leaves a force of 0.12 eV/Å on a relaxed atom.", "r²SCAN": 0.406, "PBEsol": 0.414, "LAK": 0.393}, {"member": "Σ53 (720)[001] symmetric tilt boundary, at 31.9°", "note": "In the transmission's longer slab r²SCAN leaves a force of 0.12 eV/Å on a relaxed atom.", "r²SCAN": 0.458, "PBEsol": 0.469, "LAK": 0.441}, {"member": "Σ5 (310)[001] symmetric tilt boundary, at 36.9°", "note": "In the transmission's longer slab r²SCAN leaves a force of 0.13 eV/Å on a relaxed atom.", "r²SCAN": 0.526, "PBEsol": 0.545, "LAK": 0.504}, {"member": "Σ73 (830)[001] symmetric tilt boundary, at 41.1°", "note": "In the transmission's longer slab r²SCAN leaves a force of 0.11 eV/Å on a relaxed atom.", "r²SCAN": 0.496, "PBEsol": 0.51, "LAK": 0.477}, {"member": "Σ29 (520)[001] symmetric tilt boundary, at 43.6°", "note": "In the transmission's longer slab r²SCAN leaves a force of 0.10 eV/Å on a relaxed atom.", "r²SCAN": 0.474, "PBEsol": 0.484, "LAK": 0.46}, {"member": "Σ29 (730)[001] symmetric tilt boundary, at 46.4°", "r²SCAN": 0.454, "PBEsol": 0.464, "LAK": 0.443}, {"member": "Σ5 (210)[001] symmetric tilt boundary, at 53.1°", "note": "In the transmission's longer slab r²SCAN leaves a force of 0.10 eV/Å on a relaxed atom.", "r²SCAN": 0.309, "PBEsol": 0.318, "LAK": 0.302}, {"member": "Σ65 (740)[001] symmetric tilt boundary, at 59.5°", "note": "In the transmission's longer slab r²SCAN leaves a force of 0.13 eV/Å on a relaxed atom.", "r²SCAN": 0.364, "PBEsol": 0.372, "LAK": 0.353}, {"member": "Σ17 (530)[001] symmetric tilt boundary, at 61.9°", "note": "In the transmission's longer slab r²SCAN leaves a force of 0.12 eV/Å on a relaxed atom.", "r²SCAN": 0.351, "PBEsol": 0.361, "LAK": 0.341}, {"member": "Σ89 (850)[001] symmetric tilt boundary, at 64.0°", "note": "In the transmission's longer slab r²SCAN leaves a force of 0.10 eV/Å on a relaxed atom.", "r²SCAN": 0.313, "PBEsol": 0.322, "LAK": 0.302}, {"member": "Σ13 (320)[001] symmetric tilt boundary, at 67.4°", "r²SCAN": 0.239, "PBEsol": 0.249, "LAK": 0.231}, {"member": "Σ37 (750)[001] symmetric tilt boundary, at 71.1°", "note": "In the transmission's longer slab r²SCAN leaves a force of 0.10 eV/Å on a relaxed atom.", "r²SCAN": 0.238, "PBEsol": 0.243, "LAK": 0.233}, {"member": "Σ25 (430)[001] symmetric tilt boundary, at 73.7°", "note": "In the transmission's longer slab r²SCAN leaves a force of 0.11 eV/Å on a relaxed atom.", "r²SCAN": 0.187, "PBEsol": 0.193, "LAK": 0.181}, {"member": "Σ61 (650)[001] symmetric tilt boundary, at 79.6°", "note": "Few or none of the search's random starts led straight to this form, so a lower one may well exist. The bicrystal in which it was searched was distorted even in its grains' middles, so thicker grains may have another form. In the transmission's longer slab r²SCAN leaves a force of 0.12 eV/Å on a relaxed atom.", "r²SCAN": 0.178, "PBEsol": 0.184, "LAK": 0.172}, {"member": "Σ85 (760)[001] symmetric tilt boundary, at 81.2°", "note": "Few or none of the search's random starts led straight to this form, so a lower one may well exist. The bicrystal in which it was searched was distorted even in its grains' middles, so thicker grains may have another form. In the transmission's longer slab r²SCAN leaves a force of 0.11 eV/Å on a relaxed atom.", "r²SCAN": 0.114, "PBEsol": 0.116, "LAK": 0.11}], "agreement": {"margin": 0.02, "all methods": {"on_each_member's_sign": {"agree": 21, "disagree": 0}, "on_each_pair's_order": {"agree": 193, "disagree": 0, "too_close_to_tell": 17}}, "PBEsol against r²SCAN": {"on_each_member's_sign": {"agree": 21, "disagree": 0}, "on_each_pair's_order": {"agree": 194, "disagree": 0, "too_close_to_tell": 16}, "mean_difference": 0.00862, "mean_absolute_difference_as_percent_of_the_mean_size": 2.7, "mean_absolute_difference_in_changes_between_members_as_percent_of_their_mean_size": 2.8}, "LAK against r²SCAN": {"on_each_member's_sign": {"agree": 21, "disagree": 0}, "on_each_pair's_order": {"agree": 194, "disagree": 0, "too_close_to_tell": 16}, "mean_difference": -0.0103, "mean_absolute_difference_as_percent_of_the_mean_size": 3.2, "mean_absolute_difference_in_changes_between_members_as_percent_of_their_mean_size": 3.9}}}]}